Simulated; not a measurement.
{"formula": "HfTi2Ni4As4", "space_group": "Pm", "property": "Bader charges", "method": {"name": "r²SCAN, with Bader's analysis of the density", "program": "our DFT code", "known_error": "In our tests on over 100 crystals, our DFT code's and VASP's mean charges of an element differed by 0.01 e in the median, and by about 0.3 e at most, in perchlorates, where our DFT code's match a calculation with all the electrons."}, "notes": ["Sites are numbered by element in the order of the structure's list, and are given only where an element's atoms differ by 0.05 e or more.", "A Bader charge is not an oxidation state: in a salt it's usually smaller, and in an alloy it also counts how the atoms share the space.", "Our own script averages the atoms' charges, and gives any maximum of the density on a bond between two like atoms of a non-metal or metalloid to those atoms.", "Electrons between the atoms, as in an electride, count as an atom's unless the density has a maximum there.", "The values leave out spin–orbit coupling."], "values": {"mean_charges_e": {"Hf": 1.62, "Ti": 1.44, "Ni": -0.2, "As": -0.93}, "charges_of_unlike_sites_e": {"Ni1": -0.19, "Ni2": -0.1, "Ni3": -0.25, "Ni4": -0.24, "As1": -0.85, "As2": -0.73, "As3": -0.95, "As4": -1.2}, "mean_basin_volumes_Å3": {"Hf": 13.1, "Ti": 10.2, "Ni": 12.6, "As": 19.9}}, "structure": {"cell": {"a": 6.246, "b": 3.7, "c": 7.087, "beta": 90.41}, "sites": [["Hf", "1a", 0, 0, 0], ["Ti", "1a", 0.4944, 0, 0.1355], ["Ti", "1b", 0.9365, 0.5, 0.6258], ["Ni", "1a", 0.0861, 0, 0.376], ["Ni", "1a", 0.6043, 0, 0.7534], ["Ni", "1b", 0.3156, 0.5, 0.8752], ["Ni", "1b", 0.8345, 0.5, 0.2565], ["As", "1a", 0.2326, 0, 0.6783], ["As", "1a", 0.7012, 0, 0.438], ["As", "1b", 0.2261, 0.5, 0.215], ["As", "1b", 0.696, 0.5, 0.9372]], "relaxed_in": "r²SCAN", "starting_structure": "a calculated one from the Open Quantum Materials Database"}, "ground_state": {"method": "r²SCAN", "program": "our DFT code", "energy_above_hull_meV_per_atom": 11, "magnetic_order": "none"}, "notes_on_the_results": {"notes": ["The remaining notes are on the crystal's structure and ground state.", "The crystal lies 11 meV per atom above another structure of this formula, one from OQMD in space group Pm too but with its atoms arranged differently."]}, "run_times": {"this_property": ["Our DFT code, r²SCAN single point with Bader charges (11 atoms, 540 k-points): 34 s on 16 vCPUs (AMD EPYC)."]}}